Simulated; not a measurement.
{"material": "amorphous Co₅₅B₂₂Zr₁₈Sc₅", "nominal_atomic_percent": {"B": 22.0, "Co": 55.0, "Sc": 5.0, "Zr": 18.0}, "how_its_cells_were_made": "The learned potential PET-OMat-S 1.0 cooled 4 melts of about 100 atoms (starting temperature 3300 to 4000 K) at 91 to 110 K/ps, with its pressure corrected to DFT's, to 45% of their starting temperature, and then to 300 K in a few ps. VASP, in r²SCAN at one k-point, with collinear spin from a ferromagnetic start, then relaxed each glass's atoms and volume at 0 K. So fast a quench leaves more disorder than a real glass has, and the composition may really crystallise or unmix.", "cell": "Number 1 of 4. One cell's values scatter about the glass's.", "atoms_in_the_cell": {"B": 22, "Co": 55, "Sc": 5, "Zr": 18}, "structure": {"method": "A learned potential's quench, relaxed in r²SCAN by VASP.", "cubic_cell_side_angstrom": 10.632, "positions_angstrom": {"B": [[10.57, 3.23, 8.54], [7.59, 5.28, 7.3], [4.85, 9.66, 4.17], [4.95, 0.86, 7.38], [8.25, 3.97, 6.38], [4.89, 6.46, 6.07], [8.11, 1.13, 9.63], [5.8, 7.09, 1.82], [3.34, 4.59, 1.56], [10.07, 10.0, 7.45], [7.61, 0.73, 1.98], [0.08, 0.18, 9.0], [9.68, 8.59, 4.09], [2.66, 7.95, 2.17], [9.74, 6.5, 9.47], [4.64, 3.39, 1.52], [0.79, 1.16, 1.62], [1.82, 6.52, 4.54], [9.63, 1.27, 4.53], [4.39, 1.66, 1.88], [4.39, 6.02, 7.72], [4.17, 3.39, 4.7]], "Co": [[1.62, 10.09, 7.84], [9.55, 8.19, 2.12], [5.7, 7.94, 4.95], [2.0, 5.08, 0.16], [0.39, 0.61, 6.01], [5.71, 4.65, 8.44], [9.84, 5.12, 7.86], [0.96, 1.81, 3.96], [9.15, 3.96, 1.4], [0.05, 8.76, 9.11], [8.97, 5.65, 5.64], [3.49, 0.45, 8.7], [4.25, 0.1, 0.43], [1.5, 0.19, 10.32], [7.31, 6.15, 3.16], [4.03, 10.31, 5.87], [1.23, 9.55, 1.54], [3.95, 6.62, 1.06], [3.2, 8.14, 4.48], [10.49, 4.63, 10.12], [8.5, 10.01, 8.74], [1.34, 1.84, 8.34], [3.31, 2.98, 3.02], [10.46, 10.31, 3.4], [1.01, 8.11, 3.36], [10.49, 2.19, 10.47], [7.7, 0.89, 3.91], [6.61, 5.43, 5.43], [8.08, 7.67, 4.96], [4.99, 1.42, 4.19], [5.39, 6.87, 9.63], [3.14, 6.44, 9.22], [4.13, 2.7, 8.22], [2.18, 4.42, 4.78], [6.91, 1.09, 8.03], [4.24, 4.51, 6.29], [4.28, 4.47, 10.29], [9.05, 6.08, 0.84], [5.52, 8.65, 0.57], [0.99, 6.83, 8.42], [5.74, 3.84, 3.58], [9.15, 9.91, 5.54], [4.53, 8.49, 2.59], [9.52, 1.46, 8.13], [0.56, 5.87, 6.11], [2.17, 5.98, 2.64], [8.5, 1.89, 6.13], [8.07, 2.18, 0.64], [7.79, 5.89, 9.21], [6.98, 10.58, 0.26], [2.8, 6.33, 6.28], [6.32, 2.29, 2.08], [9.56, 1.71, 2.43], [6.29, 6.9, 7.43], [5.59, 0.06, 2.36]], "Sc": [[10.14, 6.1, 3.53], [0.7, 7.14, 0.67], [8.23, 3.52, 3.9], [3.69, 8.32, 7.26], [8.17, 3.46, 8.92]], "Zr": [[5.64, 2.08, 10.12], [0.92, 3.69, 2.23], [7.34, 8.95, 2.88], [6.54, 4.95, 0.91], [4.45, 5.86, 3.69], [2.64, 2.37, 0.15], [2.17, 4.37, 8.09], [7.92, 7.99, 10.47], [2.77, 0.08, 3.15], [2.99, 8.71, 10.3], [0.91, 8.56, 5.84], [6.63, 10.21, 5.88], [8.8, 7.75, 7.44], [5.84, 9.54, 8.79], [9.58, 10.37, 0.64], [6.1, 2.81, 6.23], [0.0, 3.26, 6.01], [2.87, 1.81, 6.06]]}}, "density": {"method": "The volume that VASP's r²SCAN gave after the learned potential's quench.", "known_error": "Against 31 measured amorphous metals it was 3% high on average, and its root-mean-square error in a change was 9%.", "g_per_cm3": 7.39}}